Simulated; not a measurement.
{"formula": "H6TeO6", "space_group": "P2_1/c", "property": "refractive index and optical absorption", "method": {"name": "r²SCAN+rVV10 by independent particles, moved to HSE06's gap, without excitons, local fields, phonons or spin–orbit coupling", "program": "dft", "known_error": "In our tests on three crystals of molecules or rare-gas atoms the refractive index was 6 to 9% too high, partly because their relaxed cells are denser than the measured ones."}, "notes": ["If p, d or f levels of Te form a band edge, spin–orbit coupling mixes them, which can brighten a weak or forbidden transition, though not one that parity forbids, and can shrink the spread between polarisations.", "The onsets rest on HSE06's gap, which is too narrow in such crystals, and leave out excitons, which lower a real edge and so take back much of that error, or reverse it. In our two tests, that gap lay 0.3 and 0.4 eV above the measured edge of absorption.", "The remaining notes are on the crystal's structure and ground state.", "In a crystal of molecules, the gap in r²SCAN+rVV10 was typically 35 to 45% narrower than by G₀W₀ in our tests."], "caution": "The crystal's structure or ground state is in some doubt; see the notes after the results.", "values": {"refractive_index_at_long_wavelengths": 1.6, "electronic_permittivity": 2.58, "refractive_index_at_589_nm": 1.62, "refractive_index_at_589_nm_by_polarisation": {"along b": 1.61, "at 40° from a": 1.61, "at 49° from c": 1.64}, "birefringence_at_long_wavelengths": 0.034, "birefringence_at_589_nm": 0.034, "abbe_number": 60, "onset_of_direct_absorption_at_1_per_μm_eV": 6.06, "onset_above_band_gap_eV": 0.55, "onset_of_direct_absorption_at_10_per_μm_eV": 6.57, "direct_absorption_at_589_nm_per_μm": 0, "efficiency_of_an_ideal_solar_cell_0.5_μm_thick_by_direct_absorption_percent": 0.0}, "structure": {"cell": {"a": 6.402, "b": 9.21, "c": 8.251, "beta": 99.17}, "sites": [["H", "4e", 0.0432, 0.0729, 0.2956], ["H", "4e", 0.2315, 0.7168, 0.5331], ["H", "4e", 0.2431, 0.2021, 0.4879], ["H", "4e", 0.2911, 0.6688, 0.8044], ["H", "4e", 0.3132, 0.5409, 0.2391], ["H", "4e", 0.355, 0.0931, 0.1235], ["Te", "2a", 0, 0, 0], ["Te", "2d", 0.5, 0, 0.5], ["O", "4e", 0.0779, 0.5556, 0.2936], ["O", "4e", 0.1603, 0.6578, 0.6095], ["O", "4e", 0.2312, 0.097, 0.4585], ["O", "4e", 0.2454, 0.1237, 0.0308], ["O", "4e", 0.3594, 0.6769, 0.9207], ["O", "4e", 0.4611, 0.5523, 0.218]], "relaxed_in": "r²SCAN+rVV10", "starting_structure": "a calculated one from the Materials Project"}, "ground_state": {"method": "r²SCAN+rVV10", "program": "dft", "energy_above_hull_meV_per_atom": 0, "magnetic_order": "none"}, "notes_on_the_results": {"notes": ["Every transition is moved up by 1.32 eV, which makes the least direct gap 5.51 eV, as in HSE06. That is also its band gap.", "The transition across r²SCAN+rVV10's least direct gap, at Γ, is forbidden or nearly so: its Kane energy 2|p|²/m is under 0.01 eV. The first transition at that point whose mean Kane energy is 1 eV or more lies 1.47 eV higher.", "Direct absorption that is under 1 per μm, but can still matter in a thick piece, begins at the least direct gap of 5.51 eV.", "Some polarisation reaches 1 per μm at 5.97 eV, and at 6.16 eV all of them do, a spread of 0.18 eV. The first polarisation lies perpendicular to the bc plane and the last at 6° from c, 86° apart.", "Up to 13 eV, the mean ε₂, smoothed by 0.1 eV, has peaks of 1.4 at 7.6 eV and 3.3 at 11.6 eV.", "The remaining notes are on the crystal's structure and ground state.", "Learned potentials relaxed some other structures of this formula and put them higher, and DFT didn't calculate them, so one may still be lower."]}, "run_times": {"this_property": ["HSE06 single point with band energies (52 atoms, 12 k-points, bands at 7 k-points): 29 s on 16 vCPUs (Intel Xeon).", "r²SCAN+rVV10 single point with independent-particle optics (52 atoms, 45 k-points, 237 bands, k·p interpolation between the k-points): 87 s on 16 vCPUs (Intel Xeon).", "r²SCAN+rVV10 single point with independent-particle optics (52 atoms, 45 k-points, 1 k-point for the optics, 77 empty bands): 38 s on 16 vCPUs (Intel Xeon).", "Together these used 41 vCPU-minutes."]}}